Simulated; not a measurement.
{"material": "amorphous Ni₅₇.₅Nb₄₂.₅", "nominal_atomic_percent": {"Nb": 42.5, "Ni": 57.5}, "how_its_cells_were_made": "The learned potential PET-MAD-S 1.6 cooled 6 melts of about 99 atoms (starting temperature 1800 to 2100 K) at 15 to 17 K/ps, with its pressure corrected to DFT's, to 45% of their starting temperature, and then to 300 K in a few ps. VASP, in r²SCAN at one k-point, without spin, then relaxed each glass's atoms and volume at 0 K. So fast a quench leaves more disorder than a real glass has, and the composition may really crystallise or unmix.", "cell": "Number 4 of 6. One cell's values scatter about the glass's.", "atoms_in_the_cell": {"Nb": 42, "Ni": 57}, "structure": {"method": "A learned potential's quench, relaxed in r²SCAN by VASP.", "cubic_cell_side_angstrom": 11.08, "positions_angstrom": {"Nb": [[0.12, 6.69, 0.03], [9.92, 8.75, 6.91], [4.89, 7.17, 8.23], [7.39, 10.12, 10.51], [6.24, 1.17, 9.17], [6.62, 3.27, 7.06], [8.72, 2.28, 5.15], [4.29, 5.71, 1.67], [3.34, 0.04, 9.04], [10.3, 6.86, 5.0], [0.89, 8.86, 9.02], [9.18, 5.95, 2.41], [0.82, 5.57, 2.79], [10.93, 8.46, 2.3], [1.75, 0.09, 4.37], [1.85, 5.09, 5.45], [3.15, 7.88, 10.56], [8.63, 8.08, 0.81], [7.13, 9.84, 7.63], [4.74, 4.41, 5.0], [1.54, 8.06, 4.54], [1.22, 2.44, 2.88], [7.75, 5.23, 4.79], [8.28, 8.61, 3.89], [1.73, 2.91, 7.48], [1.71, 1.08, 0.16], [10.48, 10.23, 10.89], [6.04, 1.04, 1.74], [4.65, 0.96, 4.77], [9.16, 3.79, 0.4], [10.61, 1.97, 9.44], [9.0, 10.8, 1.99], [6.71, 4.12, 2.54], [3.93, 3.14, 9.43], [4.36, 10.12, 0.63], [6.47, 4.79, 9.42], [8.72, 5.52, 7.47], [5.68, 7.23, 4.58], [10.75, 0.66, 6.52], [6.03, 7.61, 0.02], [3.74, 9.17, 5.36], [2.06, 5.77, 8.66]], "Ni": [[4.26, 5.61, 10.08], [8.38, 3.31, 9.05], [4.56, 8.07, 2.22], [7.23, 0.19, 3.82], [3.12, 8.76, 7.85], [9.26, 8.39, 9.47], [8.23, 2.06, 2.41], [0.44, 2.62, 5.28], [6.19, 5.79, 6.76], [1.15, 7.36, 6.9], [10.29, 1.04, 3.75], [1.62, 3.47, 10.03], [2.51, 0.64, 6.6], [4.53, 2.8, 2.84], [0.98, 0.21, 8.58], [4.34, 2.08, 7.16], [3.23, 0.81, 2.26], [5.16, 9.41, 9.29], [7.72, 7.67, 6.21], [2.83, 2.63, 5.06], [9.99, 3.5, 2.9], [10.64, 4.51, 9.41], [3.54, 6.73, 6.25], [10.66, 6.76, 8.62], [9.98, 3.17, 7.2], [2.85, 3.22, 1.06], [1.23, 9.72, 6.52], [0.65, 10.92, 2.16], [6.79, 6.94, 2.45], [4.27, 1.49, 0.06], [10.56, 9.76, 4.53], [6.66, 9.45, 1.92], [4.91, 10.22, 3.26], [2.22, 5.39, 0.24], [0.14, 5.13, 7.08], [8.79, 5.99, 10.09], [6.48, 2.55, 4.35], [8.6, 1.17, 10.6], [8.49, 1.33, 7.72], [4.77, 10.63, 7.12], [3.4, 6.59, 3.84], [10.44, 1.68, 1.16], [7.26, 7.42, 8.66], [4.17, 4.66, 7.52], [10.18, 4.47, 4.99], [9.58, 10.56, 8.61], [7.03, 2.74, 0.08], [7.07, 5.42, 0.6], [2.21, 7.41, 1.8], [0.44, 3.9, 0.91], [6.58, 0.91, 6.27], [2.66, 9.55, 2.67], [8.61, 10.71, 5.72], [5.09, 3.76, 0.49], [1.67, 9.51, 0.47], [6.28, 9.64, 5.28], [2.86, 4.35, 3.26]]}}, "density": {"method": "The volume that VASP's r²SCAN gave after the learned potential's quench.", "known_error": "Against 31 measured amorphous metals it was 3% high on average, and its root-mean-square error in a change was 9%.", "g_per_cm3": 8.85}, "resistivity": {"method": "Calculated by the Kubo–Greenwood formula, in r²SCAN without spin, by our plane-wave PAW DFT code, at 500 eV on a shifted 3×3×3 mesh. The formula's delta function is broadened to a half-width of 0.1 eV at 1/e of its height. The conductivity is averaged over the axes. The structure is VASP's relaxed one, with no thermal motion, so the temperature enters only by the Fermi function. Spin–orbit coupling, localisation beyond the cell, and a real sample's impurities, voids and surfaces are left out.", "known_error": "It narrowly missed our bar on 93 measured amorphous metals with under 40% of Mn, Fe and Co. It was about 10% low on average, and the root-mean-square error of the logarithm was 26% (32% among films), against 53% for one constant. By a split made afterwards, the 71 that are based on transition metals give 21% against 28%, with 83% of clearly different pairs in the right order, where our bar is 85%. All ten that measure over 300 µΩ cm came out at 0.4 to 0.7 of that. Only one of the 93 held nitrogen, and none was a boride or phosphide of an early transition metal.", "cautions": ["Some of these results are doubtful; see the notes after them."], "at_300_k_microohm_cm": 159.0, "at_other_broadenings_microohm_cm": {"0.05 eV": 165.0, "0.2 eV": 149.0, "0.4 eV": 140.0}, "notes_on_the_results": {"cautions": ["In this cell, the program found no broadening at which the conductivity is level at 300 K.", "Among the checked alloys that were calculated at 100 to 200 µΩ cm, one constant did as well as this method (22%), so a small difference from another such alloy may not be real."]}}, "density_of_states": {"method": "Our sums over the same levels, in r²SCAN without spin, by our plane-wave PAW DFT code, each broadened by exp(−x²/s²) with s = 0.15 eV, and counting both spins.", "known_error": "It wasn't checked against measurements. A measured Sommerfeld coefficient is larger than the bare one, by the electrons' coupling to vibrations and spins.", "at_the_fermi_level_per_ev_and_atom": 0.85}, "run_times": ["r²SCAN ground state and Kubo–Greenwood sums in our DFT code (99 atoms): 291 s on 16 vCPUs (AMD EPYC)."]}